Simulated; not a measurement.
{"formula": "Rb2NaNpCl6", "space_group": "P2_1/c", "property": "orbital make-up of the electronic states", "method": {"name": "r²SCAN+U (U = 1 eV on Np), with Löwdin's projections of the states", "program": "dft", "known_error": "We haven't tested it with a U on an f shell, and without a U another choice of orbitals often changes a share by 10 to 60% of itself, and typically moves a centre by 0.1 eV, or by 0.3 for an early metal's d and 0.7 for a metal's p."}, "notes": ["The DFT code projects the states on free atoms' orbitals, made orthogonal by Löwdin's method, and our own script averages over energy, so counts and shares are approximate.", "A shell's centre is the mean energy of the middle 80% of its filled states, over all its element's atoms, and its marks are the means around their 10% and 90% points. Its count includes its share of the bonds, so a formally empty shell has one too.", "Energies are from the valence-band top, and states are counted down to −12 eV, or −17 for Rb 4p, Np 6d and Cl 3p. A shell may have gaps between its marks, so its centre is a mean and needn't be a level. Weight in a distant band can pull a mark far out, and the centre too.", "The U lowers the filled states of the shell that it acts on and raises the empty ones, so these figures depend on its size.", "In reality the 5f states of Np are much changed by spin–orbit coupling and by correlation, which are left out, so their figures are only a rough guide.", "The shares of the highest filled and the lowest empty state are means over any states that are degenerate with them. Those within 0.3 eV can differ, since a flatter band nearby can outweigh that state.", "The rest of the states lies in shells that aren't named, such as most elements' outer s, or in no orbital, as between the atoms. Most metals' empty p shells aren't projected on, so their neighbours' counts and shares take in part of that weight.", "The d shell of Np is wide enough to take in part of the neighbours' states, so its weight in the filled states can be too high.", "These states are calculated without spin–orbit coupling, which would split Rb 4p.", "The remaining notes are on the crystal's structure and ground state.", "The ground state's moments on neptunium are the spins alone, without the orbital moments that spin–orbit coupling brings. The real moments on neptunium, and their order, may be quite different, or they may vanish.", "With spin–orbit coupling a gap in r²SCAN+U is usually too narrow, so it needn't be nearer the real one than the gap without.", "r²SCAN+U can choose the wrong magnetic order, or give one to a crystal that really has none."], "caution": "The crystal's structure or ground state is in some doubt; see the notes after the results.", "values": {"filled_shells": {"Rb 4p": {"electrons_per_atom": 6.0, "centre_eV": -10.57, "lower_mark_eV": -10.6, "upper_mark_eV": -10.5}, "Np 6d": {"electrons_per_atom": 1.7, "centre_eV": null, "lower_mark_eV": null, "upper_mark_eV": -3.2}, "Np 5f": {"electrons_per_atom": 4.2, "centre_eV": -0.28, "lower_mark_eV": -2.0, "upper_mark_eV": 0.0}, "Cl 3p": {"electrons_per_atom": 5.6, "centre_eV": -3.11, "lower_mark_eV": -4.0, "upper_mark_eV": -2.5}}, "shares_within_0.3_eV_of_the_valence_band_top_percent": {"Np 5f": 91, "Cl 3p": 8, "the rest": 1}, "shares_within_0.3_eV_of_the_conduction_band_bottom_percent": {"Np 5f": 95, "Cl 3p": 3, "the rest": 2}, "shares_of_the_highest_filled_state_percent": {"Np 5f": 88, "Cl 3p": 11, "the rest": 1}, "shares_of_the_lowest_empty_state_percent": {"Np 5f": 97, "Cl 3p": 1, "the rest": 2}, "other_spins_edge_below_the_valence_band_top_eV": 2.41, "other_spins_edge_above_the_conduction_band_bottom_eV": 0.78, "top_and_bottom_have_opposite_spins": false}, "structure": {"cell": {"a": 7.449, "b": 7.8, "c": 13.014, "beta": 124.53}, "sites": [["Rb", "4e", 0.2324, 0.0614, 0.751], ["Na", "2a", 0, 0, 0], ["Np", "2d", 0.5, 0, 0.5], ["Cl", "4e", 0.1594, 0.2014, 0.4555], ["Cl", "4e", 0.2633, 0.7063, 0.4601], ["Cl", "4e", 0.3329, 0.0232, 0.2508]], "relaxed_in": "r²SCAN+U (U = 1 eV on Np)", "starting_structure": "a calculated one from the Alexandria database"}, "ground_state": {"method": "r²SCAN+U", "program": "dft", "energy_above_hull_meV_per_atom": 22, "magnetic_order": "ferromagnetic", "kind_of_order_is_decided_in_this_method": false}, "notes_on_the_results": {"notes": ["Part of Np 6d lies far down, among the s bands, which pull its lower mark down to −15.3 eV, and can pull its centre too, which comes out at −5.75 eV, so neither is given as a value.", "The highest energy at which Rb 4p holds most of the states is −10.50 eV, and the next band begins 5.90 eV above that.", "The remaining notes are on the crystal's structure and ground state.", "The magnetic order is undecided, since the lowest states are too close to rank with confidence. The spins lie 7.4 Å or more apart and hardly couple, so they would be paramagnetic at all but the lowest temperatures.", "The electrons with a U may settle in several states, and this is the lowest that a search found in this cell."]}, "run_times": {"this_property": ["r²SCAN+U single point with density of states (20 atoms, 48 k-points, 336-point k-mesh for the density of states, spin-polarised): 86 s on 16 vCPUs (AMD EPYC)."]}}